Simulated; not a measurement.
{"formula": "Rh2SnAs", "space_group": "Pmn2_1", "property": "Bader charges", "method": {"name": "r²SCAN, with Bader's analysis of the density", "program": "our DFT code", "known_error": "In our tests on over 100 crystals, our DFT code's and VASP's mean charges of an element differed by 0.01 e in the median, and by about 0.3 e at most, in perchlorates, where our DFT code's match a calculation with all the electrons."}, "notes": ["Sites are numbered by element in the order of the structure's list, and are given only where an element's atoms differ by 0.05 e or more.", "A Bader charge is not an oxidation state: in a salt it's usually smaller, and in an alloy it also counts how the atoms share the space.", "Our own script averages the atoms' charges, and gives any maximum of the density on a bond between two like atoms of a non-metal or metalloid to those atoms.", "Electrons between the atoms, as in an electride, count as an atom's unless the density has a maximum there.", "The values leave out spin–orbit coupling."], "values": {"mean_charges_e": {"Rh": -0.37, "Sn": 0.73, "As": 0.02}, "charges_of_unlike_sites_e": {"Rh1": -0.41, "Rh2": -0.34}, "mean_basin_volumes_Å3": {"Rh": 17.0, "Sn": 17.1, "As": 16.5}}, "structure": {"cell": {"a": 3.697, "b": 5.792, "c": 6.321}, "sites": [["Rh", "2a", 0, 0.2293, 0], ["Rh", "2a", 0, 0.7638, 0.1004], ["Sn", "2a", 0, 0.552, 0.7141], ["As", "2a", 0, 0.0596, 0.3811]], "relaxed_in": "r²SCAN", "starting_structure": "a calculated one from the Open Quantum Materials Database"}, "ground_state": {"method": "r²SCAN", "program": "our DFT code", "energy_above_hull_meV_per_atom": 48, "magnetic_order": "none"}, "notes_on_the_results": {"notes": ["The remaining notes are on the crystal's structure and ground state.", "The crystal lies 48 meV per atom above another structure of this formula, one from Alexandria in space group P2_1/c."]}, "run_times": {"this_property": ["Our DFT code, r²SCAN single point with Bader charges (8 atoms, 648 k-points): 43 s on 4 vCPUs (Intel Xeon)."]}}